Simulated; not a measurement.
{"formula": "Rb3Y3NpO8", "space_group": "R-3m", "property": "effective masses", "method": {"name": "r²SCAN without spin–orbit coupling or phonons, as the bare bands' conductivity masses, averaged over each edge's carriers at 300 K", "program": "The DFT code and BoltzTraP2 26.3.1"}, "notes": ["A carrier's mass is the harmonic mean over directions.", "The distance to the next band is the least at one k-point, among the states within 0.1 eV of the edge.", "A density-of-states mass is that of one band with both spins which would hold as many carriers.", "The moments are held in their order, which a real crystal may have lost at 300 K. Another order, even of nearly the same energy, can halve or double a heavy mass.", "Values are capped at 50 mₑ. A heavier mass is only rough, and the interpolation's noise can make it far too light.", "In reality an actinide's 5f bands are much changed by spin–orbit coupling and by correlation, which are left out, so the figures for any edge that is made of them are only a rough guide.", "Coordinates of k are in the reciprocal axes of the conventional cell.", "The remaining notes are on the crystal's structure and ground state.", "A partly filled 5f shell has several states in r²SCAN, and a calculation can end in one that is up to 0.1 eV per atom above the lowest, with another gap and another ranking of the magnetic orders.", "The ground state's moments on neptunium are the spins alone, without the orbital moments that spin–orbit coupling brings. The real moments on neptunium, and their order, may be quite different, or they may vanish.", "r²SCAN puts the filled 5f levels of neptunium too high and the empty ones too low, so the real gap may be much wider than r²SCAN's, as it was by 1.5 to 2 eV in our tests of three dioxides.", "With spin–orbit coupling a gap in r²SCAN is usually too narrow, so it needn't be nearer the real one than the gap without.", "r²SCAN can choose the wrong magnetic order, or give one to a crystal that really has none."], "caution": "Some of these results are doubtful; see the notes after them.", "values": {"electron_mass_mₑ": 14, "electron_masses_by_direction_mₑ": {"in the ab plane": 9.9, "along c": "over 50"}, "electron_density_of_states_mass_mₑ": 13, "effective_density_of_conduction_states_at_300_K_per_cm3": 1.2e+21, "conduction_bottom_at": "zone-boundary point k = (0, 0.5, 1)", "distance_to_the_next_conduction_band_of_its_spin_eV": 0.03, "distance_to_the_conduction_bottom_of_the_other_spin_eV": 0.51, "hole_mass_mₑ": 23, "hole_masses_by_direction_mₑ": {"in the ab plane": 20, "along c": 35}, "hole_density_of_states_mass_mₑ": 20, "effective_density_of_valence_states_at_300_K_per_cm3": 2.3e+21, "valence_top_at": "Γ", "distance_to_the_next_valence_band_of_its_spin_eV": 0.0, "distance_to_the_valence_top_of_the_other_spin_eV": 2.47}, "structure": {"cell": {"a": 6.963, "c": 19.771}, "sites": [["Rb", "9d", 0.5, 0, 0.5], ["Y", "9e", 0.5, 0, 0], ["Np", "3a", 0, 0, 0], ["O", "6c", 0, 0, 0.2766], ["O", "18h", 0.1626, 0.8374, 0.0557]], "relaxed_in": "r²SCAN", "starting_structure": "a calculated one from the Alexandria database"}, "ground_state": {"method": "r²SCAN", "program": "dft", "energy_above_hull_meV_per_atom": 37, "magnetic_order": "ferromagnetic", "kind_of_order_is_decided_in_this_method": false}, "notes_on_the_results": {"notes": ["Electrons, whose edge lies at the zone-boundary point k = (0, 0.5, 1): 9.91 mₑ in the ab plane and 200 along c, with a harmonic mean of 14.5. Their density-of-states mass, that of one band with both spins which would hold as many carriers as all their valleys do, is 13.3 mₑ. At the edge's own wavevector, the next band of its spin lies 0.09 eV higher. Among the states within 0.1 eV of the edge, that vertical distance falls to about 0.03 eV. The other spin's edge lies about 0.51 eV higher.", "Two bands of one spin meet at the valence top, to within 5 meV.", "HSE06 puts the conduction bottom at Γ, so the electrons' masses may differ from these.", "The gap of these bands, 1.39 eV, is well under HSE06's, 3.24, so their edges may be other states than the real ones, or have other shapes.", "The remaining notes are on the crystal's structure and ground state.", "The magnetic order is undecided, since the lowest states are too close to rank with confidence."], "on_the_method": {"known_error": "We have no test on magnets or on bands as narrow as its electrons' and holes', whose masses depend strongly on the functional, and whose real carriers often hop as small polarons."}}, "run_times": {"this_property": ["r²SCAN single point with band energies, 6 runs (15 atoms, 200 k-points, spin-polarised): from 16 s (bands at 26 k-points) to 94 s (bands at 320 k-points) on 16 vCPUs, summing to 4.5 min.", "BoltzTraP2, band interpolation and Boltzmann transport (15 atoms, 7 bands, 198 irreducible k-points): 4 s on 4 vCPUs (AMD EPYC).", "Together these used 73 vCPU-minutes."]}}